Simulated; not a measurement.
{"formula": "Ce4NS3Cl3", "space_group": "Cmc2_1", "property": "a calculation that gave no result", "of": {"calculation": "a calculation under pressure"}, "method": {"name": "a calculation under pressure, for the crystal as relaxed in r²SCAN", "program": "The DFT code for the ground state"}, "notes": ["The remaining notes are on the crystal's structure and ground state.", "r²SCAN leaves the 4f electron of trivalent Ce at the Fermi level, which can make an insulator a metal. A partly filled 4f shell has several states in r²SCAN, and a calculation can end in one that is up to 0.1 eV per atom above the lowest.", "r²SCAN can choose the wrong magnetic order, or give one to a crystal that really has none."], "caution": "The crystal's structure or ground state is in some doubt; see the notes after the results.", "structure": {"cell": {"a": 9.366, "b": 16.211, "c": 6.947}, "sites": [["Ce", "4a", 0, 0.1597, 0], ["Ce", "4a", 0, 0.2983, 0.4571], ["Ce", "8b", 0.1993, 0.1021, 0.4578], ["N", "4a", 0, 0.1668, 0.3437], ["S", "4a", 0, 0.0285, 0.7285], ["S", "8b", 0.2004, 0.2333, 0.7422], ["Cl", "4a", 0, 0.3721, 0.0707], ["Cl", "8b", 0.1966, 0.4344, 0.5655]], "relaxed_in": "r²SCAN", "starting_structure": "a calculated one from the Materials Project"}, "ground_state": {"method": "r²SCAN", "program": "dft", "energy_above_hull_meV_per_atom": 0, "magnetic_order": "ferrimagnetic"}, "notes_on_the_results": {"notes": ["In a strained cell, the electrons did not reach self-consistency.", "The remaining notes are on the crystal's structure and ground state.", "The crystal's relaxation began in space group P6_3mc with 22 atoms in the primitive cell, and didn't keep that symmetry.", "Beside the open 4f shell of trivalent Ce, the gap in r²SCAN usually opens at the 4f levels, and one of this size was typically a third of HSE06's in our tests."]}, "run_times": {"this_calculation": ["r²SCAN relaxation in a fixed cell, with its SCF unconverged, 7 runs (22 atoms, 80 k-points, spin-polarised): 13 to 32 min each on 16 vCPUs (AMD EPYC), summing to 2.0 h.", "r²SCAN relaxation in a fixed cell, with its SCF unconverged (22 atoms, 80 k-points, spin-polarised): 75 min on 32 vCPUs (AMD EPYC).", "r²SCAN relaxation in a fixed cell, 5 runs (22 atoms, 80 k-points, spin-polarised): from 39 min (7 steps) to 96 min (8 steps) on 32 vCPUs (AMD EPYC), summing to 5.7 h.", "Together these used 255 vCPU-hours."]}}